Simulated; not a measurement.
{"formula": "CaO", "space_group": "Fm-3m", "property": "the gap in a hybrid made for molecules, with unscreened exchange at long range", "method": {"name": "a long-range corrected hybrid, starting from the crystal as relaxed in r²SCAN", "program": "dft", "settings": {"hybrid": "CAM-B3LYP"}, "run_in": "CAM-B3LYP", "as_run": ["The DFT code calculated the crystal as relaxed in r²SCAN, with no atom moved, in CAM-B3LYP, which has 19% exact exchange at short range and 65% at long range, with parameters fitted to molecules."], "in_general": "CAM-B3LYP (Yanai et al., 2004) and LC-ωPBE (Vydrov and Scuseria, 2006) lack a crystal's screening. Spin–orbit coupling and zero-point motion are left out. Allowing for those, in our tests CAM-B3LYP's gaps were 1 to 3 eV too wide in semiconductors and main-group oxides, and LC-ωPBE's 4 to 5, reaching 5 and 7 with partly filled d shells. CAM-B3LYP was within about 1 eV in alkali halides and alkaline-earth fluorides. The DFT code gives the levels and the moments. Our own scripts find the band edges, taking levels between the k-mesh's points from a like hybrid of shorter range."}, "notes": ["The DFT code calculated the crystal as relaxed in r²SCAN, with no atom moved, in CAM-B3LYP, which has 19% exact exchange at short range and 65% at long range, with parameters fitted to molecules."], "values": {"band_gap_by_CAM-B3LYP_in_eV": 8.53}, "structure": {"cell": {"a": 4.795}, "sites": [["Ca", "4a", 0, 0, 0], ["O", "4b", 0.5, 0.5, 0.5]], "relaxed_in": "r²SCAN", "starting_structure": "a measured one from the Crystallography Open Database"}, "notes_on_the_results": {"notes": ["Band gap (CAM-B3LYP): 8.53 eV, indirect, from Γ to X. The least direct gap is 9.01 eV, at X. r²SCAN's own gap is 4.20 eV, and its least direct gap is 4.57 eV."]}, "run_times": {"this_calculation": ["CAM-B3LYP single point (2 atoms, 6×6×6 k-mesh): 3 s on 16 vCPUs (Intel Xeon)."]}}